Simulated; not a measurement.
{"material": "amorphous Ga₂O₃", "defect": "interstitial Cu", "method": "These results are calculated by density functional theory, in the hybrid HSE06 unless a key names another functional. The film is modelled by 6 periodic cells, with no surface, which were chosen from 8 for a low energy and a wide gap. First the learned potential PET-MAD-S 1.6 quenched them from the melt at about 50 K/ps, with springs to keep hot anions from pairing. r²SCAN then aged each by keeping whichever of over 100 local disturbances lowered it, and r²SCAN+rVV10 relaxed it to zero stress. Plain r²SCAN then relaxed its atoms once more. Each site is a random hollow of a cell. The film only relaxes about the defect, and isn't melted or annealed with it, so an impurity that was there during growth may be bonded otherwise. The search can move the defect by a bond or more, and to another place at each charge. Our plane-wave PAW DFT code relaxed each charge at fixed volume and spin, first in r²SCAN (500 eV) from distorted starts and from the neighbouring charges' structures, and then in HSE06 (450 eV) from the best of those, at the k-point (¼, ¼, ¼), with Γ too for the band edges. Spin–orbit coupling and zero-point motion are left out. Charged cells have Kumagai and Oba's correction, and vertical levels that of Gake et al., both in our own code, with the film's dielectric constants from perturbation theory in r²SCAN, at Γ in one to three of its cells.", "known_error": "In our tests, mostly on vacancies, H and main-group guests in oxides and nitrides, a site's thermodynamic level in HSE06 moved by 0.05 eV in VASP at the same structures (root mean square), by 0.2 in a cell four times as large, and by 0.2 with 60% more starts, which moved a mean of six sites by 0.1. Most hardly moved, and a few by 1 eV or more. Those starts moved HSE06's vertical levels by 0.4 eV, and formation energies in both HSE06 and r²SCAN by 0.2, apart from two sites in Si₃N₄. Where we compared them, HSE06's gaps of such cells lay from about 1.5 eV under measured ones (SiO₂ and AlN) to about 1 over (Nb₂O₅), so whether a level near an edge is in a real film's gap isn't settled.", "check_against_measurements": "In HSE06, eleven vertical levels in amorphous oxides were 0.9 eV from measured absorption, photoemission and detrapping energies (root mean square), which misses our bar of 0.6, though an absorption also has the attraction that these leave out. The error in a change was 1.2 eV, against 2.1 for predicting none. HSE06's thermodynamic levels in two silicate glasses failed against redox potentials in melts: under 80% of pairs were in order, and changes were worse than predicting none. A melt compensates each charge and these cells don't, and the errors follow the defect's charge, by about 1 eV for each unit.", "warnings": [], "definitions": "A level is the Fermi level at which two relaxed charges are equal in energy, whatever barrier lies between them. A vertical level keeps the atoms of its first charge, and has no attraction between electron and hole. Each method's edges are its own highest filled and lowest empty levels of the same cell with nothing added. They can be tail states, and they and the film's own traps can lie on the miscoordinated atoms that a fast quench leaves. U is the level at which a charge gains an electron less that at which it loses one. It is given only at sites where every carrier is on or beside the defect, and the spin on the Cu changes in both steps with no bond between anions made or broken, so its mean needn't be the difference of the mean levels. A carrier counts as spread if under about half of it lies in a sphere of 15 atoms' volume. So small a cell can't hold a shallow, hydrogen-like state. A state with no unpaired electron is spin-restricted. Each method has its own state of each charge, which is the lowest that it found, except that one with a spread carrier has to be 0.7 eV lower to count, and one with a carrier trapped elsewhere 0.5 eV. Charges that weren't tried can be lower, as the film itself can trap further carriers. A bond is any contact within 0.45 Å of the covalent radii's sum that no third atom bridges at over 80°. Formation energies have the Fermi level at the method's own valence edge, and exchange atoms with fcc Cu. They leave out what the glass itself gained, where undoing the defect shows a gain. If the Cu held all the change, its formal valence would be the charge.", "charges_tried": ["+3", "+2", "+1", "0", "−1"], "sites": 6, "levels": [{"charges": "+3/+2", "above_valence_edge_in_hse06_ev": {"mean": 0.23, "standard_deviation": 0.49, "sites": 6}, "below_conduction_edge_in_hse06_ev": {"mean": 3.52, "standard_deviation": 0.48, "sites": 6}, "above_valence_edge_by_site_in_hse06_ev": [0.06, -0.5, 0.68, 0.49, 0.72, -0.08], "above_valence_edge_where_all_carriers_are_on_or_beside_the_defect_in_hse06_ev": {"mean": -0.18, "standard_deviation": 0.29, "sites": 3}, "above_valence_edge_in_r2scan_ev": {"mean": -0.47, "standard_deviation": 0.23, "sites": 6}, "notes_on_hse06": ["At 3 of the 6 sites a carrier lies mainly on the film's atoms beyond the defect's first neighbours at charge +3, in a trap that the film has anyway or that the defect made.", "At 2 of the 6 sites it lies below the valence edge, so charge +3 is at best metastable."]}, {"charges": "+2/+1", "above_valence_edge_in_hse06_ev": {"mean": 2.06, "standard_deviation": 0.39, "sites": 6}, "below_conduction_edge_in_hse06_ev": {"mean": 1.69, "standard_deviation": 0.33, "sites": 6}, "above_valence_edge_by_site_in_hse06_ev": [2.81, 1.97, 2.01, 1.77, 2.1, 1.73], "above_valence_edge_in_r2scan_ev": {"mean": 1.19, "standard_deviation": 0.32, "sites": 6}}, {"charges": "+1/0", "above_valence_edge_in_hse06_ev": {"mean": 4.7, "sites": 1}, "below_conduction_edge_in_hse06_ev": {"mean": -1.02, "sites": 1}, "above_valence_edge_by_site_in_hse06_ev": [null, null, null, 4.7, null, null], "above_valence_edge_in_r2scan_ev": {"mean": 3.53, "sites": 1}, "notes_on_hse06": ["At 5 of the 6 sites there is no value, as a carrier is spread over the cell at charge 0.", "At 1 of the 6 sites it lies above the conduction edge, so charge 0 is at best metastable."]}, {"charges": "0/−1", "above_valence_edge_in_hse06_ev": {"mean": 2.84, "sites": 1}, "below_conduction_edge_in_hse06_ev": {"mean": 0.83, "sites": 1}, "above_valence_edge_by_site_in_hse06_ev": [null, null, null, 2.84, null, null], "above_valence_edge_in_r2scan_ev": {"mean": 2.06, "sites": 1}, "notes_on_hse06": ["At 3 of the 6 sites there is no value, as a carrier is spread over the cell at charge 0.", "At 2 of the 6 sites there is no value, as a carrier is spread over the cell at charge 0 and −1.", "At 1 of the 6 sites neither charge is the lowest anywhere in the gap."]}, {"charges": "+1/−1", "above_valence_edge_in_hse06_ev": {"mean": 4.14, "standard_deviation": 0.35, "sites": 4}, "below_conduction_edge_in_hse06_ev": {"mean": -0.38, "standard_deviation": 0.27, "sites": 4}, "above_valence_edge_by_site_in_hse06_ev": [4.46, 3.93, 4.41, 3.77, null, null], "above_valence_edge_in_r2scan_ev": {"mean": 3.19, "standard_deviation": 0.38, "sites": 4}, "notes_on_hse06": ["At 4 of the 6 sites it lies above the conduction edge, so charge −1 is at best metastable.", "At 2 of the 6 sites there is no value, as a carrier is spread over the cell at charge −1."]}], "vertical_levels": [{"from_charge": "+3", "to_charge": "+2", "above_valence_edge_in_hse06_ev": {"mean": 1.15, "standard_deviation": 0.17, "sites": 3}, "below_conduction_edge_in_hse06_ev": {"mean": 2.61, "standard_deviation": 0.23, "sites": 3}, "above_valence_edge_by_site_in_hse06_ev": [1.09, 1.01, null, null, null, 1.35], "notes_on_hse06": ["At 3 of the 6 sites there is no value, as a carrier lay away from the defect, the orbital nearest the gap wasn't the defect's, the changed state wasn't found on it, or a calculation failed. The mean leaves such sites out."]}, {"from_charge": "+2", "to_charge": "+3", "above_valence_edge_in_hse06_ev": {"mean": -0.76, "sites": 1}, "below_conduction_edge_in_hse06_ev": {"mean": 4.63, "sites": 1}, "above_valence_edge_by_site_in_hse06_ev": [-0.76, null, null, null, null, null], "notes_on_hse06": ["At 1 of the 6 sites it lies within the valence band.", "At 5 of the 6 sites there is no value, as a carrier lay away from the defect, the orbital nearest the gap wasn't the defect's, the changed state wasn't found on it, or a calculation failed. The mean leaves such sites out."]}, {"from_charge": "+2", "to_charge": "+1", "above_valence_edge_in_hse06_ev": {"mean": 3.58, "standard_deviation": 0.37, "sites": 6}, "below_conduction_edge_in_hse06_ev": {"mean": 0.17, "standard_deviation": 0.33, "sites": 6}, "above_valence_edge_by_site_in_hse06_ev": [4.28, 3.53, 3.19, 3.44, 3.61, 3.42], "notes_on_hse06": ["At 1 of the 6 sites it lies within the conduction band."]}, {"from_charge": "+1", "to_charge": "+2", "above_valence_edge_in_hse06_ev": {"mean": 0.51, "standard_deviation": 0.31, "sites": 6}, "below_conduction_edge_in_hse06_ev": {"mean": 3.24, "standard_deviation": 0.29, "sites": 6}, "above_valence_edge_by_site_in_hse06_ev": [0.68, 0.69, 0.92, 0.42, 0.07, 0.29]}, {"from_charge": "0", "to_charge": "+1", "above_valence_edge_in_hse06_ev": {"mean": 0.73, "sites": 1}, "below_conduction_edge_in_hse06_ev": {"mean": 2.94, "sites": 1}, "above_valence_edge_by_site_in_hse06_ev": [null, null, null, 0.73, null, null], "notes_on_hse06": ["At 5 of the 6 sites there is no value, as a carrier lay away from the defect, the orbital nearest the gap wasn't the defect's, the changed state wasn't found on it, or a calculation failed. The mean leaves such sites out."]}, {"from_charge": "0", "to_charge": "−1", "above_valence_edge_in_hse06_ev": {"mean": 3.75, "sites": 1}, "below_conduction_edge_in_hse06_ev": {"mean": -0.07, "sites": 1}, "above_valence_edge_by_site_in_hse06_ev": [null, null, null, 3.75, null, null], "notes_on_hse06": ["At 5 of the 6 sites there is no value, as a carrier lay away from the defect, the orbital nearest the gap wasn't the defect's, the changed state wasn't found on it, or a calculation failed. The mean leaves such sites out.", "At 1 of the 6 sites it lies within the conduction band."]}, {"from_charge": "−1", "to_charge": "0", "above_valence_edge_in_hse06_ev": {"mean": 2.0, "standard_deviation": 0.55, "sites": 4}, "below_conduction_edge_in_hse06_ev": {"mean": 1.76, "standard_deviation": 0.53, "sites": 4}, "above_valence_edge_by_site_in_hse06_ev": [1.97, 1.38, 2.72, 1.93, null, null], "notes_on_hse06": ["At 2 of the 6 sites there is no value, as a carrier lay away from the defect, the orbital nearest the gap wasn't the defect's, the changed state wasn't found on it, or a calculation failed. The mean leaves such sites out."]}], "u_by_charge_in_hse06_ev": {"+2": {"mean": 2.34, "standard_deviation": 0.48, "sites": 3}, "+1": {"mean": 2.93, "sites": 1}, "0": {"mean": -1.85, "sites": 1}}, "states_in_hse06": [{"charge": "+3", "sites_by_where_its_carriers_lie": {"on or beside the defect": 3, "some trapped elsewhere in the film": 3}, "sites_where_it_is_the_lowest_of_the_charges_tried_somewhere_in_the_gap": 4, "sites_by_unpaired_electrons": {"2": 4, "0": 2}, "sites_by_element_with_most_spin": {"Cu": 3, "O": 1}, "the_guests_spin_and_bonds_are_of": "the 3 of these sites with no carrier elsewhere", "spin_on_the_added_Cu_where_the_state_has_unpaired_electrons": {"mean": 1.07, "sites": 1}, "bonds_of_the_added_Cu": {"O": {"mean_number": 4.3, "mean_length_angstrom": 1.9}}, "formation_energy_in_r2scan_ev": {"mean": -1.41, "standard_deviation": 0.73, "sites": 6}}, {"charge": "+2", "sites_by_where_its_carriers_lie": {"on or beside the defect": 6}, "sites_where_it_is_the_lowest_of_the_charges_tried_somewhere_in_the_gap": 6, "sites_by_unpaired_electrons": {"1": 6}, "sites_by_element_with_most_spin": {"Cu": 6}, "spin_on_the_added_Cu_where_the_state_has_unpaired_electrons": {"mean": 0.74, "standard_deviation": 0.03, "sites": 6}, "bonds_of_the_added_Cu": {"O": {"mean_number": 4.5, "mean_length_angstrom": 2.03}}, "formation_energy_in_r2scan_ev": {"mean": -1.87, "standard_deviation": 0.73, "sites": 6}}, {"charge": "+1", "sites_by_where_its_carriers_lie": {"on or beside the defect": 6}, "sites_where_it_is_the_lowest_of_the_charges_tried_somewhere_in_the_gap": 6, "sites_by_unpaired_electrons": {"0": 6}, "bonds_of_the_added_Cu": {"O": {"mean_number": 2.8, "mean_length_angstrom": 2.01}, "Ga": {"mean_number": 0.8, "mean_length_angstrom": 2.71}}, "formation_energy_in_r2scan_ev": {"mean": -0.68, "standard_deviation": 0.69, "sites": 6}}, {"charge": "0", "sites_by_where_its_carriers_lie": {"some spread over the cell": 5, "on or beside the defect": 1}, "sites_where_it_is_the_lowest_of_the_charges_tried_somewhere_in_the_gap": 0, "sites_by_unpaired_electrons": {"1": 1}, "sites_by_element_with_most_spin": {"Cu": 1}, "spin_on_the_added_Cu_where_the_state_has_unpaired_electrons": {"mean": 0.49, "sites": 1}, "bonds_of_the_added_Cu": {"O": {"mean_number": 3.0, "mean_length_angstrom": 2.0}, "Ga": {"mean_number": 2.0, "mean_length_angstrom": 2.56}}, "formation_energy_in_r2scan_ev": {"mean": 3.63, "sites": 1}}, {"charge": "−1", "sites_by_where_its_carriers_lie": {"on or beside the defect": 4, "some spread over the cell": 2}, "sites_where_it_is_the_lowest_of_the_charges_tried_somewhere_in_the_gap": 0, "sites_by_unpaired_electrons": {"0": 4}, "bonds_of_the_added_Cu": {"O": {"mean_number": 2.2, "mean_length_angstrom": 2.06}, "Ga": {"mean_number": 2.0, "mean_length_angstrom": 2.44}}, "formation_energy_in_r2scan_ev": {"mean": 5.72, "standard_deviation": 0.99, "sites": 4}}], "film": {"cells": 6, "atoms_in_a_cell": {"Ga": 42, "O": 63}, "atoms_of_all_its_cells_by_number_of_bonds_in_r2scan": {"Ga": {"4": 111, "5": 120, "6": 21}, "O": {"2": 10, "3": 322, "4": 46}}, "density_in_r2scan_rvv10_g_per_cm3": 5.35, "static_dielectric_constant_in_r2scan": 11.3, "electronic_dielectric_constant_in_r2scan": 3.55, "gap_in_hse06_ev": 3.75, "gap_in_r2scan_ev": 2.55, "cells_found_to_trap_one_hole_stably_with_nothing_added_in_hse06": "6 of 6", "level_of_that_hole_above_valence_edge_in_hse06_ev": {"mean": 0.84, "standard_deviation": 0.19, "sites": 6}, "cells_found_to_trap_one_electron_stably_with_nothing_added_in_hse06": "0 of 6"}, "run_times": ["a batch of r²SCAN relaxations in our DFT code, 188 runs (105 to 106 atoms): 14 to 686 s each on 16 vCPUs (AMD EPYC, Intel Xeon).", "a batch of r²SCAN single points in our DFT code, 6 runs (105 atoms): 9 to 13 s each on 16 vCPUs (AMD EPYC).", "a batch of HSE06 relaxations in our DFT code, 45 runs (105 to 106 atoms): 69 to 1,002 s each on 16 vCPUs (AMD EPYC, Intel Xeon).", "a batch of HSE06 single points in our DFT code, 12 runs (105 to 106 atoms): 29 to 1,179 s each on 16 vCPUs (AMD EPYC)."]}